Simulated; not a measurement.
{"formula": "KFeSe2", "space_group": "C2/c", "property": "electronic permittivity and Born charges", "method": {"name": "HSE06 perturbation theory, with the ions held, on the structure from r²SCAN+rVV10, in its magnetic order", "program": "dft", "known_error": "In our tests of HSE06 on 15 magnetic insulators, beside four in which it gave no value or didn't finish, the electronic permittivity was typically 6% from the measured one, and no crystal's mean error was much over 10%, except in two compounds of Eu, whose values were 20 and 51% too high."}, "notes": ["The indices and the reflectance, at normal incidence, hold well below the gap and above the vibrations, and the polarisability is by Clausius and Mossotti's relation. A single permittivity is a mean over directions, and the single index and the reflectance follow from the mean electronic permittivity. The principal indices are listed lowest first, and the birefringence is their spread.", "Tensors have x along a and y in the plane of a and b, and a Born tensor is that of the atom at its site's listed position, with a row for each direction of the field.", "The structure's stability wasn't tested in HSE06.", "The remaining notes are on the crystal's structure and ground state.", "Without a U, the gap in r²SCAN+rVV10 of a compound with moments on an open d shell can be several times too narrow.", "r²SCAN+rVV10 can choose the wrong magnetic order, or give one to a crystal that really has none."], "caution": "Some of these results are doubtful; see the notes after them.", "structure": {"cell": {"a": 7.244, "b": 11.594, "c": 5.636, "beta": 113.94}, "sites": [["K", "4e", 0, 0.1382, 0.25], ["Fe", "4e", 0, 0.5037, 0.25], ["Se", "8f", 0.2027, 0.3855, 0.1116]], "relaxed_in": "r²SCAN+rVV10", "starting_structure": "a calculated one from the Materials Project"}, "values": {"electronic_permittivity": 5.46, "refractive_index": 2.34, "principal_refractive_indices": [2.148, 2.195, 2.635], "birefringence": 0.487, "reflectance_below_the_gap": 0.16, "electronic_polarisability_Å3_per_formula_unit": 15.4, "electronic_permittivity_tensor": [[5.31, 0, -0.9], [0, 4.61, 0], [-0.9, 0, 6.45]], "born_charges_e": [{"site": "K", "mean": 1.31, "tensor": [[1.39, 0, 0.08], [0, 1.25, 0], [0, 0, 1.29]]}, {"site": "Fe", "mean": 1.68, "tensor": [[1.4, 0, -0.58], [0, 0.87, 0], [-0.6, 0, 2.78]]}, {"site": "Se", "mean": -1.5, "tensor": [[-1.4, 0.69, 0.25], [0.54, -1.06, 0.41], [0.3, 0.38, -2.03]]}]}, "ground_state": {"method": "r²SCAN+rVV10", "program": "dft", "energy_above_hull_meV_per_atom": 0, "magnetic_order": "antiferromagnetic"}, "notes_on_the_results": {"notes": ["Where the gap without exact exchange is narrow or closed, as it is here, HSE06's electronic permittivity can be far off."]}, "run_times": {"this_property": ["HSE06 single point (8 atoms, 36 k-points, spin-polarised): 31 s on 16 vCPUs (AMD EPYC).", "HSE06 DFPT permittivity and Born charges with their ground state (8 atoms, 36 k-points, further k-points of its own for the field's response, spin-polarised): 5.4 min on 32 vCPUs (Intel Xeon).", "Together these used 3.0 vCPU-hours."]}}